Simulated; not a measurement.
{"formula": "Nb4Rh5Zn", "space_group": "P4/mmm", "property": "orbital make-up of the electronic states", "method": {"name": "r²SCAN, with Löwdin's projections of the states", "program": "our DFT code", "known_error": "In our tests on 61 crystals, our DFT code and VASP agreed within 0.05 eV on a centre and 1 point on a share nine times in ten, but another choice of orbitals often changes a share by 10 to 60% of itself, and typically moves a centre by 0.1 eV, or by 0.3 for an early metal's d and 0.7 for a metal's p."}, "notes": ["Our DFT code projects the states on free atoms' orbitals, made orthogonal by Löwdin's method, and our own script averages over energy, so counts and shares are approximate.", "A shell's centre is the mean energy of the middle 80% of its filled states, over all its element's atoms, and its marks are the means around their 10% and 90% points. Its count includes its share of the bonds, so a formally empty shell has one too.", "In our tests against measurement (in arXiv:1505.05245 and arXiv:2007.11150), r²SCAN put the d states of Zn and Cd 1.6 to 3.2 eV too high.", "Energies are from the Fermi level, and states are counted down to −12 eV, or −17 for Nb 4d and Zn 3d. A shell may have gaps between its marks, so its centre is a mean and needn't be a level. Weight in a distant band can pull a mark far out, and the centre too.", "Densities of states are of both spins, and are converged to about 5%, except beside narrow peaks and in dips. Those at the Fermi level are averaged over about 0.1 eV, so beside a steep edge they take in its tail.", "The rest of the states lies in shells that aren't named, such as most elements' outer s, or in no orbital, as between the atoms. Most metals' empty p shells aren't projected on, so their neighbours' counts and shares take in part of that weight."], "structure": {"cell": {"a": 2.871, "c": 18.423}, "sites": [["Nb", "2g", 0, 0, 0.1036], ["Nb", "2g", 0, 0, 0.3115], ["Rh", "1c", 0.5, 0.5, 0], ["Rh", "2h", 0.5, 0.5, 0.2073], ["Rh", "2h", 0.5, 0.5, 0.4112], ["Zn", "1b", 0, 0, 0.5]], "relaxed_in": "r²SCAN", "starting_structure": "a calculated one from the Alexandria database"}, "values": {"filled_shells": {"Nb 4d": {"electrons_per_atom": 4.1, "centre_eV": -2.5, "lower_mark_eV": -4.7, "upper_mark_eV": -0.4}, "Rh 4d": {"electrons_per_atom": 8.3, "centre_eV": -2.86, "lower_mark_eV": -4.7, "upper_mark_eV": -1.1}, "Zn 3d": {"electrons_per_atom": 10.0, "centre_eV": -7.04, "lower_mark_eV": -7.4, "upper_mark_eV": -6.1}}, "states_at_the_fermi_level_per_eV_per_atom": 0.76, "mean_states_per_eV_per_atom_in_ranges_from_the_fermi_level": {"−1.5 to 0 eV": 0.97, "−0.3 to 0 eV": 0.8, "0 to 0.3 eV": 0.74, "0 to 1.5 eV": 0.62}, "shares_at_the_fermi_level_percent": {"Nb 4d": 55, "Rh 4d": 31, "the rest": 14}, "states_at_the_fermi_level_per_eV_per_atom_of_its_element": {"Nb 4d": 1.05, "Rh 4d": 0.47, "Zn 3d": 0.016}}, "ground_state": {"method": "r²SCAN", "program": "our DFT code", "energy_above_hull_meV_per_atom": 44, "magnetic_order": "none"}, "notes_on_the_results": {"notes": ["Within 1.5 eV of the Fermi level the density of states, per eV and atom and averaged over about 0.1 eV, is highest (1.18) at the lower end of that range. Within 1.5 eV of the Fermi level it is lowest (0.51) at +1.25 eV."]}, "run_times": {"this_property": ["Our DFT code, r²SCAN single point with density of states (10 atoms, 432 k-points, 2,116-point k-mesh for the density of states): 22 s on 16 vCPUs (AMD EPYC)."]}}